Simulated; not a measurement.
{"formula": "NiGaAlO4", "space_group": "Imma", "property": "phonon spectrum", "method": {"name": "harmonic phonons by finite displacements in r²SCAN+U", "program": "The DFT code for the forces and phonopy 4.13 for the interpolation, with our own scripts for the force constants and sums", "known_error": "In our tests of r²SCAN on magnetic insulators, mostly with a U, the highest optical frequency at Γ, without any longitudinal shift, was typically 1% from the measured one and at worst 35% (17 crystals), and the entropy, which lacks the spins' part, up to 22% too low (4)."}, "notes": ["The force constants are from frozen waves at 5 distinct wavevectors, on a superlattice that is at least 11 Å across.", "The LO–TO splitting is from Born charges and ε∞ found by perturbation theory with PBEsol+U, on the crystal as relaxed in PBEsol+U, with a U of 6.2 eV on Ni, so the longitudinal modes and the highest frequency are less sure than the rest.", "The optical frequencies at Γ are without the shift of the longitudinal modes.", "The sums over the modes are given whether or not the crystal survives to each temperature, and leave out anharmonicity, thermal expansion and the spins' part.", "An instability between the calculated wavevectors could be missed, as could a weak one to a uniform strain.", "The Debye temperature is that of a Debye spectrum with the same mean frequency, and can lie far from the usual one, which rests on the sound waves.", "The dispersion's lines are in the reciprocal axes of the conventional cell, and run from Γ up to the wave that doubles the primitive cell. A point with * is interpolated, which is least sure for the lowest branches, and can make a real mode imaginary. At ζ = 0 the longitudinal modes have their shift for that direction.", "Wavevectors q are in the reciprocal axes of the conventional cell.", "The remaining notes are on the crystal's structure and ground state.", "In our tests on oxides of divalent Mn or Ni, the gap in r²SCAN with a U was mostly too narrow, by up to 1.8 eV.", "r²SCAN+U can choose the wrong magnetic order, or give one to a crystal that really has none."], "structure": {"cell": {"a": 5.703, "b": 5.795, "c": 8.182}, "sites": [["Ni", "4c", 0.25, 0.25, 0.25], ["Ga", "4e", 0, 0.25, 0.6332], ["Al", "4a", 0, 0, 0], ["O", "8h", 0, 0.0043, 0.23], ["O", "8i", 0.2283, 0.25, 0.9989]], "relaxed_in": "r²SCAN+U (U = 2.4 eV on Ni)", "starting_structure": "a calculated one, made by putting other elements into a structure from the Materials Project or the Crystallography Open Database and relaxing it with the learned potential PET-OMat"}, "values": {"has_imaginary_modes": false, "highest_frequency_cm-1": 787, "optical_frequencies_at_gamma_cm-1": [183, 196, 202, 210, 213, 217, 220, 225, 249, 268, 317, 348, 363, 377, 378, 392, 406, 408, 411, 440, 456, 459, 473, 486, 495, 522, 533, 533, 539, 547, 577, 585, 609, 622, 636, 661, 662, 736, 750], "highest_longitudinal_frequency_at_gamma_cm-1": 787, "frequencies_at_zone_boundary_cm-1": {"q = (0, 1/2, 1/2)": [123, 130, 141, 148, 185, 191, 194, 219, 241, 241, 246, 312, 335, 351, 354, 370, 382, 387, 404, 404, 409, 415, 421, 440, 448, 461, 506, 508, 518, 520, 544, 563, 584, 584, 586, 590, 622, 631, 714, 716, 747, 765], "q = (1/2, 0, 1/2)": [125, 126, 140, 148, 197, 211, 213, 223, 235, 245, 265, 269, 282, 311, 333, 365, 383, 385, 404, 409, 420, 421, 442, 453, 473, 484, 501, 502, 516, 535, 546, 556, 559, 575, 599, 613, 654, 657, 665, 702, 747, 768], "q = (1/2, 1/2, 0)": [149, 149, 175, 175, 198, 198, 209, 209, 242, 242, 260, 260, 333, 333, 355, 355, 383, 383, 406, 406, 418, 418, 440, 440, 485, 485, 489, 489, 526, 526, 575, 575, 586, 586, 598, 598, 615, 615, 714, 714, 735, 735], "q = (0, 0, 1)": [149, 152, 159, 188, 192, 215, 217, 220, 234, 249, 250, 298, 305, 309, 333, 348, 356, 368, 372, 387, 443, 452, 459, 459, 468, 486, 497, 504, 511, 552, 560, 566, 571, 575, 580, 595, 647, 651, 690, 719, 738, 747]}, "dispersion_cm-1": {"(ζ, 0, 0)": {"ζ = 0": [0, 0, 0, 186, 202, 205, 210, 213, 217, 220, 225, 249, 268, 317, 348, 363, 377, 378, 392, 408, 411, 434, 440, 456, 459, 486, 495, 519, 522, 533, 533, 539, 547, 585, 609, 622, 636, 661, 662, 726, 736, 750], "ζ = 1/2*": [114, 138, 164, 183, 185, 205, 225, 227, 231, 236, 249, 251, 255, 326, 364, 373, 381, 383, 393, 408, 410, 422, 439, 448, 479, 487, 500, 515, 530, 539, 542, 545, 551, 574, 601, 620, 654, 655, 673, 717, 735, 749], "ζ = 1": [149, 152, 159, 188, 192, 215, 217, 220, 234, 249, 250, 298, 305, 309, 333, 348, 356, 368, 372, 387, 443, 452, 459, 459, 468, 486, 497, 504, 511, 552, 560, 566, 571, 575, 580, 595, 647, 651, 690, 719, 738, 747]}, "(0, ζ, 0)": {"ζ = 0": [0, 0, 0, 183, 196, 202, 210, 213, 217, 220, 227, 249, 268, 317, 348, 363, 377, 378, 392, 406, 411, 431, 440, 459, 473, 486, 494, 495, 533, 533, 539, 547, 577, 585, 599, 609, 622, 636, 661, 736, 750, 760], "ζ = 1/2*": [107, 137, 170, 175, 183, 192, 207, 213, 215, 235, 244, 285, 356, 357, 365, 365, 372, 388, 397, 408, 416, 418, 424, 425, 452, 463, 495, 501, 524, 541, 547, 568, 573, 577, 593, 599, 628, 630, 707, 719, 740, 758], "ζ = 1": [149, 152, 159, 188, 192, 215, 217, 220, 234, 249, 250, 298, 305, 309, 333, 348, 356, 368, 372, 387, 443, 452, 459, 459, 468, 486, 497, 504, 511, 552, 560, 566, 571, 575, 580, 595, 647, 651, 690, 719, 738, 747]}, "(0, 0, ζ)": {"ζ = 0": [0, 0, 0, 183, 196, 202, 210, 213, 220, 224, 225, 249, 268, 317, 348, 363, 377, 378, 392, 406, 408, 433, 440, 456, 459, 473, 486, 522, 524, 533, 533, 547, 555, 577, 586, 609, 636, 661, 662, 719, 750, 787], "ζ = 1/2*": [91, 94, 153, 168, 198, 200, 208, 217, 220, 234, 238, 257, 287, 308, 352, 374, 376, 389, 392, 397, 419, 427, 448, 459, 461, 462, 503, 514, 518, 534, 548, 551, 565, 573, 580, 605, 655, 660, 660, 721, 751, 767], "ζ = 1": [149, 152, 159, 188, 192, 215, 217, 220, 234, 249, 250, 298, 305, 309, 333, 348, 356, 368, 372, 387, 443, 452, 459, 459, 468, 486, 497, 504, 511, 552, 560, 566, 571, 575, 580, 595, 647, 651, 690, 719, 738, 747]}}, "density_of_states": {"bin_width_cm-1": 40, "percent_of_modes": [0, 0, 1, 4, 8, 10, 5, 3, 4, 10, 9, 7, 7, 7, 9, 5, 3, 3, 6, 1]}, "mean_frequency_cm-1": 421, "mean_frequency_by_element_cm-1": {"Ni": 260, "Ga": 252, "Al": 408, "O": 506}, "debye_temperature_of_the_mean_frequency_K": 807, "widest_gap_cm-1": 0, "zero_point_energy_meV_per_atom": 78.2, "vibrational_free_energy_meV_per_atom": {"50 K": 78, "100 K": 78, "200 K": 72, "298 K": 61, "600 K": -8, "1000 K": -154}, "vibrational_entropy_J_per_K_mol_atoms": {"50 K": 0.3, "100 K": 2.2, "200 K": 8.2, "298 K": 14.3, "600 K": 28.7, "1000 K": 40.6}, "isochoric_heat_capacity_J_per_K_mol_atoms": {"50 K": 1.1, "100 K": 4.9, "200 K": 12.8, "298 K": 17.6, "600 K": 22.7, "1000 K": 24.1}, "isochoric_specific_heat_at_298_K_J_per_g_K": 0.563, "mean_on_site_force_constant_N_per_m": {"Ni": 276, "Ga": 337, "Al": 296, "O": 261}, "rms_displacement_along_one_axis_at_298_K_Å": {"Ni": 0.058, "Ga": 0.056, "Al": 0.059, "O": 0.063}, "rms_displacement_along_one_axis_at_0_K_Å": {"Ni": 0.036, "Ga": 0.034, "Al": 0.042, "O": 0.049}, "rms_displacement_by_axis_at_298_K_Å": {"Ni": {"a": 0.057, "b": 0.058, "c": 0.058}, "Ga": {"a": 0.057, "b": 0.056, "c": 0.055}, "Al": {"a": 0.063, "b": 0.057, "c": 0.057}, "O": {"a": 0.064, "b": 0.063, "c": 0.062}}}, "ground_state": {"method": "r²SCAN+U", "program": "dft", "energy_above_hull_meV_per_atom": 0, "magnetic_order": "antiferromagnetic"}, "notes_on_the_results": {"notes": ["The zone's boundary is listed only where a wave doubles the cell. The softest mode there has 52% of its kinetic energy on Ni, 24% on O and 18% on Ga, and moves the atoms mostly along a. Ni moves furthest.", "The spectrum has no gap wider than 6 cm⁻¹.", "The forces are those of its calculated antiferromagnetic order at 0 K."]}, "run_times": {"this_property": ["r²SCAN+U single point, 65 runs (spin-polarised): from 9 s (28 atoms, 64 k-points) to 45 s (56 atoms, 32 k-points) on 16 vCPUs, summing to 28 min.", "PBEsol+U single point (28 atoms, 36 k-points, spin-polarised): 17 s on 4 vCPUs (AMD EPYC).", "PBEsol+U single point (28 atoms, 150 k-points, spin-polarised): 11 s on 16 vCPUs (AMD EPYC).", "PBEsol+U relaxation (28 atoms, 36 k-points, spin-polarised, 5 steps): 14 s on 16 vCPUs (AMD EPYC).", "PBEsol+U single point with band energies, 2 runs (28 atoms, 150 k-points, spin-polarised): 12 s (bands at 8 k-points) and 21 s (bands at 73 k-points) on 16 vCPUs (AMD EPYC).", "PBEsol+U DFPT permittivity and Born charges with their ground state (28 atoms, 72 k-points, further k-points of its own for the field's response, spin-polarised): 70 s on 16 vCPUs (AMD EPYC).", "phonopy, phonon spectrum and thermal properties from given force constants (14 atoms): 6 s on 4 vCPUs (AMD EPYC).", "phonopy, phonon density of states from given force constants (14 atoms): 3 s on 4 vCPUs (AMD EPYC).", "phonopy, phonon dispersion from given force constants (14 atoms): 2 s on 4 vCPUs (AMD EPYC).", "Together these used 8.1 vCPU-hours."]}}